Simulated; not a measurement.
{"formula": "YVO3", "space_group": "Imma", "property": "Bader charges", "method": {"name": "r²SCAN+U (U = 1 eV on V), with Bader's analysis of the density", "program": "our DFT code", "known_error": "In our tests on over 100 crystals, our DFT code's and VASP's mean charges of an element differed by 0.01 e in the median, and by about 0.3 e at most, in perchlorates, where our DFT code's match a calculation with all the electrons."}, "notes": ["A Bader charge is not an oxidation state: in a salt it's usually smaller, and in an alloy it also counts how the atoms share the space.", "Our own script averages the atoms' charges, and gives any maximum of the density on a bond between two like atoms of a non-metal or metalloid to those atoms.", "The remaining notes are on the crystal's structure and ground state.", "In our tests on oxides, the gap in r²SCAN with a U missed measured ones by 0.5 eV on average, and was about as often too wide as too narrow.", "r²SCAN+U can choose the wrong magnetic order, or give one to a crystal that really has none."], "values": {"mean_charges_e": {"Y": 2.23, "V": 1.93, "O": -1.39}, "mean_basin_volumes_Å3": {"Y": 12.6, "V": 7.6, "O": 12.2}}, "structure": {"cell": {"a": 5.343, "b": 7.89, "c": 5.389}, "sites": [["Y", "4e", 0, 0.25, 0.4794], ["V", "4a", 0, 0, 0], ["O", "4e", 0, 0.25, 0.8857], ["O", "8g", 0.25, 0.0664, 0.25]], "relaxed_in": "r²SCAN+U (U = 1 eV on V)", "starting_structure": "a calculated one from the Alexandria database"}, "ground_state": {"method": "r²SCAN+U", "program": "our DFT code", "energy_above_hull_meV_per_atom": 60, "magnetic_order": "antiferromagnetic"}, "notes_on_the_results": {"notes": ["The remaining notes are on the crystal's structure and ground state.", "The crystal lies 60 meV per atom above another structure of this formula, a measured one (COD 1531189) in space group Pnma."]}, "run_times": {"this_property": ["Our DFT code, r²SCAN+U single point with Bader charges (20 atoms, 192 k-points, spin-polarised): 25 s on 16 vCPUs (AMD EPYC)."]}}